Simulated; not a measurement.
{"formula": "Cs2O", "space_group": "R-3m", "property": "point defect", "of": {"defect": "Cs vacancy"}, "method": {"name": "r²SCAN+rVV10 supercell at one k-point, searched from several starting structures in PBEsol, corrected for its size, and set against HSE06's band edges", "program": "VASP 6.6.1, with our DFT code for the band edges and the permittivity, and pydefect 0.10.1 for the correction", "known_error": "This sort of defect wasn't checked systematically, but donors' levels deeper than 0.1 eV were 0.4 eV from measured ones on average, and anion vacancies' 0.6 eV, and localised holes were up to 0.8 eV too deep; formation energies were 0.5 eV off for Schottky and Frenkel pairs, nearly all in halides, and a like calculation of neutral oxygen vacancies was 0.8 eV off."}, "notes": ["Charges from +1 to −1 were calculated, in a supercell of 48 atoms whose images lie 11.5 Å apart. There, at one mean-value k-point, away from Γ, VASP relaxed eight defect structures with PBEsol, and then, with r²SCAN+rVV10, the best at each charge that the defect held. A relaxation stops, often at its first step in the second functional, once it is predicted to gain under 4 meV more in the first or 8 meV in the second, and that gain is counted. One that runs out of steps may have up to 50 meV left. The size correction (after Kumagai and Oba) uses a static permittivity of 5.5 to 13.6 by axis.", "The remaining notes are on the crystal's structure and ground state.", "The gap in r²SCAN+rVV10 is typically 20 to 30% too narrow, by our tests."], "caution": "Some of these results are doubtful; see the notes after them.", "structure": {"cell": {"a": 4.132, "c": 19.421}, "sites": [["Cs", "6c", 0, 0, 0.2553], ["O", "3a", 0, 0, 0]], "relaxed_in": "r²SCAN+rVV10", "starting_structure": "a measured one from the Crystallography Open Database"}, "values": {"host_band_gap_eV": 2.26, "stable_charges": [1, 0, -1], "transition_levels": [{"charges": "+1/0", "above_valence_band_eV": 0.68, "below_conduction_band_eV": 1.58}, {"charges": "0/-1", "above_valence_band_eV": 0.78, "below_conduction_band_eV": 1.49, "kind": "hole localised at the defect"}], "formation_energy_with_fermi_level_at_valence_band_top_eV": {"+1": 0.68, "0": 1.36, "-1": 2.14}, "formation_energy_with_fermi_level_in_mid_gap_eV": 1.01, "growth_for_these_energies": {"favours_the_defect": "most", "chemical_potentials_from_elements_at_0_K_eV": {"Cs": -1.14}, "in_equilibrium_with": ["solid Cs₂O₂ from the Materials Project"]}, "opposite_growth": {"chemical_potentials_from_elements_at_0_K_eV": {"Cs": -0.09}, "in_equilibrium_with": ["solid Cs₁₁O₃ from the Materials Project"], "adds_to_formation_energy_eV": 1.05}, "unpaired_electrons": {"+1": 0, "0": 1, "-1": 0}, "capture_of_a_carrier": {"charge_before": 0, "captures": "electron", "zero_phonon_line_eV": 1.49, "relaxation_energy_eV": 0.55, "mean_phonon_energy_meV": 27, "huang_rhys_factor": 20.1, "classical_barrier_to_nonradiative_capture_eV": 0.4, "emission_peak_if_radiative_eV": 0.94, "emission_width_at_300_K_eV": 0.41}}, "ground_state": {"method": "r²SCAN+rVV10", "program": "our DFT code", "energy_above_hull_meV_per_atom": 0, "magnetic_order": "none"}, "notes_on_the_results": {"notes": ["Aligned by the mean electrostatic potential, HSE06's valence-band top lies 0.58 eV below r²SCAN+rVV10's, and its conduction-band bottom 0.12 eV above r²SCAN+rVV10's, whose gap is 1.57 eV with the supercell's settings. Unless it is said below, a deep level stays put while those edges move, so its depth changes by that edge's shift.", "At the level (0/−1) the hole is localised on and around one O (one with 5 Cs neighbours). Its energy is taken from the orbital that it empties, in the distorted cell with that orbital filled, since r²SCAN would spread it out, and moves with the valence-band top from r²SCAN to HSE06.", "At a charge of −1, its 3 nearest O (at first 2.83 Å away) move about 0.35 Å outwards. At a charge of +1, one O atom nearby moves 3.1 Å, into the empty site, and then has 1 O at 1.50 Å. At a charge of 0 the defect has the localised hole. 41% of its orbital is on one O, with 40% on another O and 9% on one Cs, up to 4.7 Å away. The first O's 5 bonds to Cs, of 2.67 to 2.80 Å, change by between −0.21 and +0.15 Å.", "At a charge of 0 the defect can capture an electron from the conduction-band bottom, which frees 1.49 eV. The atoms then move, by 6.7 amu^½ Å in mass-weighted distance, and give 0.55 eV to phonons, so the emission peaks at 0.94 eV. Of that relaxation, 0.22 eV is the correction for the cell's size, mostly for the ions' polarisation beyond it. The motion and its forces are only those within the cell. By the forces that set off that motion, the phonons' mean energy is 27 meV, and so the Huang–Rhys factor is 20. That makes the band 0.29 eV wide at half its height in the cold, and 0.41 eV at 300 K. The two states' parabolas cross 0.40 eV up, which is the classical barrier to capture without light. Any error in HSE06's gap passes into these energies. Stiff modes rule the phonons' mean energy, so the Huang–Rhys factor is a lower bound. In our tests in GaN, this method's emission peaks were 0.15 to 0.9 eV too low.", "By this method a hole also traps itself in the perfect crystal, by 0.23 eV, so no more than the rest of its depth binds it to the defect.", "O₂ is taken as no richer than at 1000 K and 1 bar, and all else is at 0 K. With the Fermi level less than 0.13 eV below the conduction-band bottom its energy is below zero, so it would form until it had pushed the Fermi level back.", "The charge 0 is stable by only 0.05 eV, which is within this method's error, so it may not be stable at all. Only the nearest neighbours are listed, so longer bonds may be left out."]}, "run_times": {"this_property": ["Our DFT code, r²SCAN single point, 2 runs (3 atoms): 4 s (108 k-points) and 6 s (500 k-points) on 4 vCPUs (AMD EPYC).", "Our DFT code, r²SCAN single point with band energies, 3 runs (3 atoms, 108 k-points): from 4 s (bands at 11 k-points) to 5 s (bands at 19 k-points) on 4 vCPUs (AMD EPYC), summing to 14 s.", "Our DFT code, HSE06 single point with band energies (3 atoms, 108 k-points, bands at 1 k-point): 6 s on 16 vCPUs (AMD EPYC).", "Our DFT code, r²SCAN single point with band energies (3 atoms, 196 k-points, bands at 4 k-points): 3 s on 4 vCPUs (AMD EPYC 9R45).", "Our DFT code, r²SCAN DFPT Γ-point phonons, permittivity and Born charges with their ground state (3 atoms, 196 k-points, further k-points of its own for the field's response): 29 s on 4 vCPUs (Intel Xeon Platinum 8488C).", "pydefect, finite-size charge corrections, 14 runs: 2 to 4 s each on 4 vCPUs, summing to 35 s.", "Its runs, timed or not, include those on the perfect crystal, and any on an element, but not those behind its hull of competing phases."]}}